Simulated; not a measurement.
{"formula": "Sr4PtZn3", "space_group": "Pmm2", "property": "optical response and colour of a metal", "method": {"name": "r²SCAN", "program": "dft", "known_error": "In our tests on 21 metals, its reflectance near 633 nm missed the measured one by 4 percentage points in the median, but by 19 to 28 in copper, TiN and AuAl₂, and in an earlier test by 38 in VN."}, "notes": ["The spectrum is that of independent particles, without local fields or spin–orbit coupling. The free electrons' damping isn't calculated, but taken as 0.1 eV. The transitions between bands are smeared by 0.1 eV, and their lifetimes, which would smooth peaks and dips, are left out.", "A reflectance is a flat surface's at normal incidence, and the colour is that of its mirror reflection in daylight. They and ε are means over polarisations. The film is free-standing and has that mean ε, and the sunlight is AM1.5G. The sphere is far smaller than the wavelength, and a value for a range is a mean over photon energy.", "The lowest plasmon is taken as the first energy at which ε₁ rises through zero with an ε₂ under 2, or under 5 if that zero is sharp. The strongest peak of energy loss can lie far higher."], "values": {"unscreened_plasma_energy_of_free_electrons_eV": 3.45, "least_unscreened_plasma_energy_over_polarisations_eV": 2.27, "polarisation_of_plasmon_and_onset": "along b", "lowest_plasmon_eV": 7.09, "interband_onset_eV": null, "reflectance_percent": {"450 nm": 48, "550 nm": 60, "633 nm": 62, "650 nm": 62}, "permittivity_at_633_nm": {"ε1": -7.5, "ε2": 8.9}, "interband_ε2": {"0.5 eV": 70, "0.75 eV": 45, "1 eV": 29, "1.25 eV": 17, "1.5 eV": 14, "2 eV": 8.5, "3 eV": 4.3, "5 eV": 3.2}, "plasmonic_quality_−ε1/ε2_at_633_nm": 0.84, "colour_CIELAB": {"L*": 81, "a*": -2, "b*": 11, "C*": 11}, "sunlight_absorbed_by_an_opaque_piece_percent": 36, "daylight_through_a_10_nm_film_percent": 47, "width_of_hyperbolic_range_eV": 0.0, "absorption_of_a_small_sphere_in_water_um2_per_um3": {"400 to 700 nm": 39, "700 to 1350 nm": 6.7}, "mean_interband_ε2_from_800_to_2500_nm": 32}, "structure": {"cell": {"a": 4.541, "b": 4.494, "c": 11.712}, "sites": [["Sr", "1a", 0, 0, 0], ["Sr", "1b", 0, 0.5, 0.2994], ["Sr", "1c", 0.5, 0, 0.5258], ["Sr", "1d", 0.5, 0.5, 0.7964], ["Pt", "1a", 0, 0, 0.7134], ["Zn", "1b", 0, 0.5, 0.6057], ["Zn", "1c", 0.5, 0, 0.2103], ["Zn", "1d", 0.5, 0.5, 0.096]], "relaxed_in": "r²SCAN", "starting_structure": "a calculated one from the Alexandria database"}, "ground_state": {"method": "r²SCAN", "program": "dft", "energy_above_hull_meV_per_atom": 1, "magnetic_order": "none"}, "notes_on_the_results": {"notes": ["The free electrons' plasma energy is 3.45 eV (3.4 along a, 4.4 along b and 2.3 along c). The plasmon is given for light polarised along b, where the crystal conducts best. With the transitions between bands, the lowest plasmon lies at 7.09 eV, where that polarisation's ε₁ rises through zero and ε₂, with the free electrons' part, is 1.5. By axis, the lowest plasmons are: none under 8 eV (a zero at 2.89 eV is too damped) along a, 7.09 eV along b and none under 8 eV (a zero at 0.36 eV is too damped) along c.", "For light polarised along b, the ε₂ of the transitions between bands is already over 1 at 0.3 eV, the lowest energy that is looked at, so no onset is given. A clear window, in which it stays under 1 just above the plasmon, is looked for only where the plasmon lies under 5 eV.", "At 633 nm, by axis, ε is −4.0 + 6.8i along a, −11 + 9.4i along b and −7.7 + 11i along c. Depending on the polarisation, it reflects 52% along a, 70% along b and 62% along c, a contrast of 18 points.", "The absorption of a small sphere of it in water has no strong, clear peak between 0.5 and 5 eV, but rises to 86 μm² per μm³ by 5 eV. The sphere's plasmon needs ε₁ near −3.5 and a small ε₂.", "From 4.65 eV to 5.69 eV, ε₁ is negative for one polarisation and positive for another, and that is the widest of several such stretches. But to count as hyperbolic it has to be larger in size than ε₂ in both, and no such range is 0.05 eV wide. Within that stretch it comes nearest at 5.04 eV, where ε is 0.95 + 3.4i along a, −1.0 + 3.0i along b and −0.92 + 3.4i along c."]}, "run_times": {"this_property": ["r²SCAN single point with independent-particle optics (8 atoms, 240 k-points, 90 empty bands): 56 min on 4 vCPUs (AMD EPYC)."]}}